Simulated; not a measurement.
{"formula": "C13H9ClN4OS", "space_group": "P-1", "property": "electric field gradients and quadrupole couplings", "method": {"name": "r²SCAN+rVV10", "program": "dft", "known_error": "In our tests on 74 crystals, 83 quadrupole couplings of various elements lay typically 10% from the measured ones, and within 25% four times in five, though small ones can be far off."}, "notes": ["The gradients are for atoms at rest. Vzz is the tensor's principal value of largest size. A coupling is the size of eQVzz/h, for the isotope's tabulated quadrupole moment Q (Stone, IAEA, INDC(NDS)-0833, 2021). A site's number counts its element's sites in the structure's order.", "Our tests had no ²H, and no ¹⁴N in a molecule. Where water or a CH₃, NH₃ or NH₄ group turns, a measured coupling is an average, and can be far smaller.", "The remaining notes are on the crystal's structure and ground state.", "In a crystal of molecules, the gap in r²SCAN+rVV10 was typically 35 to 45% narrower than by G₀W₀ in our tests."], "caution": "Some of these results are doubtful; see the notes after them.", "structure": {"cell": {"a": 6.167, "b": 7.824, "c": 13.912, "alpha": 85.85, "beta": 77.84, "gamma": 68.73}, "sites": [["C", "2i", 0.0399, 0.0628, 0.1293], ["C", "2i", 0.0388, 0.7202, 0.0101], ["C", "2i", 0.0541, 1.0102, 0.7851], ["C", "2i", 0.0578, 0.3952, 0.6298], ["C", "2i", 0.1179, 0.8083, 0.9219], ["C", "2i", 0.1615, 0.2289, 0.49], ["C", "2i", 0.195, 0.3425, 0.8693], ["C", "2i", 0.2887, 0.3893, 0.6233], ["C", "2i", 0.3618, 0.7611, 0.886], ["C", "2i", 0.3525, 0.4817, 0.6975], ["C", "2i", 0.3981, 0.2129, 0.4749], ["C", "2i", 0.4351, 0.8426, 0.7997], ["C", "2i", 0.4609, 0.2952, 0.544], ["H", "2i", 0.0815, 0.5322, 0.3097], ["H", "2i", 0.0633, 0.8903, 0.257], ["H", "2i", 0.2303, 0.0218, 0.1039], ["H", "2i", 0.2045, 0.6, 0.7319], ["H", "2i", 0.3571, 0.7123, 0.4631], ["H", "2i", 0.3766, 0.1926, 0.2308], ["H", "2i", 0.4896, 0.6608, 0.9235], ["H", "2i", 0.5013, 0.5246, 0.6642], ["H", "2i", 0.4746, 0.8619, 0.588], ["O", "2i", 0.1968, 0.2274, 0.9473], ["N", "2i", 0.0058, 0.6849, 0.4357], ["N", "2i", 0.0185, 0.5459, 0.1365], ["N", "2i", 0.1691, 0.5875, 0.0576], ["N", "2i", 0.2862, 0.9642, 0.7489], ["S", "2i", 0.4628, 0.3288, 0.7968], ["Cl", "2i", 0.0747, 0.1306, 0.4028]], "relaxed_in": "r²SCAN+rVV10", "starting_structure": "a measured one from the Crystallography Open Database"}, "values": {"sites": {"C1": {"Vzz_1e21_V_per_m2": 2.78, "asymmetry": 0.2}, "C2": {"Vzz_1e21_V_per_m2": -3.21, "asymmetry": 0.8}, "C3": {"Vzz_1e21_V_per_m2": 3.07, "asymmetry": 0.53}, "C4": {"Vzz_1e21_V_per_m2": 2.75, "asymmetry": 0.75}, "C5": {"Vzz_1e21_V_per_m2": 2.64, "asymmetry": 0.78}, "C6": {"Vzz_1e21_V_per_m2": -2.94, "asymmetry": 0.53}, "C7": {"Vzz_1e21_V_per_m2": -2.37, "asymmetry": 0.86}, "C8": {"Vzz_1e21_V_per_m2": 2.37, "asymmetry": 0.62}, "C9": {"Vzz_1e21_V_per_m2": 3.3, "asymmetry": 0.28}, "C10": {"Vzz_1e21_V_per_m2": 3.28, "asymmetry": 0.33}, "C11": {"Vzz_1e21_V_per_m2": 2.76, "asymmetry": 0.39}, "C12": {"Vzz_1e21_V_per_m2": 3.1, "asymmetry": 0.57}, "C13": {"Vzz_1e21_V_per_m2": 3.94, "asymmetry": 0.11}, "H1": {"Vzz_1e21_V_per_m2": 2.76, "asymmetry": 0.08, "isotope": "2H", "quadrupole_coupling_size_MHz": 0.191, "highest_NQR_line_MHz": 0.147}, "H2": {"Vzz_1e21_V_per_m2": 2.81, "asymmetry": 0.06, "isotope": "2H", "quadrupole_coupling_size_MHz": 0.194, "highest_NQR_line_MHz": 0.148}, "H3": {"Vzz_1e21_V_per_m2": 2.86, "asymmetry": 0.06, "isotope": "2H", "quadrupole_coupling_size_MHz": 0.198, "highest_NQR_line_MHz": 0.151}, "H4": {"Vzz_1e21_V_per_m2": 2.72, "asymmetry": 0.04, "isotope": "2H", "quadrupole_coupling_size_MHz": 0.188, "highest_NQR_line_MHz": 0.143}, "H5": {"Vzz_1e21_V_per_m2": 2.66, "asymmetry": 0.05, "isotope": "2H", "quadrupole_coupling_size_MHz": 0.184, "highest_NQR_line_MHz": 0.14}, "H6": {"Vzz_1e21_V_per_m2": 2.77, "asymmetry": 0.06, "isotope": "2H", "quadrupole_coupling_size_MHz": 0.191, "highest_NQR_line_MHz": 0.146}, "H7": {"Vzz_1e21_V_per_m2": 2.69, "asymmetry": 0.06, "isotope": "2H", "quadrupole_coupling_size_MHz": 0.186, "highest_NQR_line_MHz": 0.142}, "H8": {"Vzz_1e21_V_per_m2": 2.71, "asymmetry": 0.05, "isotope": "2H", "quadrupole_coupling_size_MHz": 0.188, "highest_NQR_line_MHz": 0.143}, "H9": {"Vzz_1e21_V_per_m2": 2.68, "asymmetry": 0.06, "isotope": "2H", "quadrupole_coupling_size_MHz": 0.185, "highest_NQR_line_MHz": 0.142}, "O": {"Vzz_1e21_V_per_m2": 13.7, "asymmetry": 0.23, "isotope": "17O", "quadrupole_coupling_size_MHz": 8.5, "highest_NQR_line_MHz": 2.52}, "N1": {"Vzz_1e21_V_per_m2": -9.31, "asymmetry": 0.16, "isotope": "14N", "quadrupole_coupling_size_MHz": 4.6, "highest_NQR_line_MHz": 3.63}, "N2": {"Vzz_1e21_V_per_m2": -8.61, "asymmetry": 0.72, "isotope": "14N", "quadrupole_coupling_size_MHz": 4.25, "highest_NQR_line_MHz": 3.95}, "N3": {"Vzz_1e21_V_per_m2": -9.46, "asymmetry": 0.4, "isotope": "14N", "quadrupole_coupling_size_MHz": 4.67, "highest_NQR_line_MHz": 3.97}, "N4": {"Vzz_1e21_V_per_m2": -10.1, "asymmetry": 0.36, "isotope": "14N", "quadrupole_coupling_size_MHz": 4.99, "highest_NQR_line_MHz": 4.19}, "S": {"Vzz_1e21_V_per_m2": -23.9, "asymmetry": 0.77, "isotope": "33S", "quadrupole_coupling_size_MHz": 40.1, "highest_NQR_line_MHz": 21.9}, "Cl": {"Vzz_1e21_V_per_m2": 33.6, "asymmetry": 0.15, "Vzz_axis": "towards a neighbouring C", "isotope": "35Cl", "quadrupole_coupling_size_MHz": 66.4, "highest_NQR_line_MHz": 33.3}}}, "ground_state": {"method": "r²SCAN+rVV10", "program": "dft", "energy_above_hull_meV_per_atom": 325, "magnetic_order": "none"}, "notes_on_the_results": {"notes": ["By Löwdin's projections, Cl's p orbital along the axis of Vzz holds 1.29 electrons, and the two across it 1.93 each on average. These counts move charge from anions to cations, so they compare only between sites with like neighbours, and to about 0.03 electron. In our tests such counts followed large changes of a gradient, but not always those of about 10%.", "Where the asymmetry is near 1, Vzz's sign and axis say little.", "The remaining notes are on the crystal's structure and ground state.", "Its volume ends 7% smaller than in the measured structure from which it began. The calculation leaves out thermal and zero-point expansion."]}, "run_times": {"this_property": ["r²SCAN+rVV10 single point with electric field gradients (58 atoms, 80 k-points): 22 s on 16 vCPUs (AMD EPYC).", "r²SCAN+rVV10 single point (58 atoms, 80 k-points): 45 s on 16 vCPUs (AMD EPYC).", "Together these used 18 vCPU-minutes."]}}